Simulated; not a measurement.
{"formula": "Cu2AsS4", "space_group": "I-42m", "property": "orbital make-up of the electronic states", "method": {"name": "r²SCAN, with Löwdin's projections of the states", "program": "our DFT code", "known_error": "In our tests on 61 crystals, our DFT code and VASP agreed within 0.05 eV on a centre and 1 point on a share nine times in ten, but another choice of orbitals often changes a share by 10 to 60% of itself, and typically moves a centre by 0.1 eV, or by 0.3 for an early metal's d and 0.7 for a metal's p."}, "notes": ["Our DFT code projects the states on free atoms' orbitals, made orthogonal by Löwdin's method, and our own script averages over energy, so counts and shares are approximate.", "A shell's centre is the mean energy of the middle 80% of its filled states, over all its element's atoms, and its marks are the means around their 10% and 90% points. Its count includes its share of the bonds, so a formally empty shell has one too.", "Energies are from the Fermi level, and states are counted down to −12 eV, or −17 for As 4s, As 4p and S 3p. A shell may have gaps between its marks, so its centre is a mean and needn't be a level. Weight in a distant band can pull a mark far out, and the centre too.", "Densities of states are of both spins, and are converged to about 5%, except beside narrow peaks and in dips. Those at the Fermi level are averaged over about 0.1 eV, so beside a steep edge they take in its tail.", "The rest of the states lies in shells that aren't named, such as most elements' outer s, or in no orbital, as between the atoms. Most metals' empty p shells aren't projected on, so their neighbours' counts and shares take in part of that weight."], "caution": "The crystal's structure or ground state is in some doubt; see the notes after the results.", "structure": {"cell": {"a": 5.344, "c": 9.795}, "sites": [["Cu", "4d", 0, 0.5, 0.25], ["As", "2a", 0, 0, 0], ["S", "8i", 0.245, 0.245, 0.1229]], "relaxed_in": "r²SCAN", "starting_structure": "a calculated one from the Alexandria database"}, "values": {"filled_shells": {"Cu 3d": {"electrons_per_atom": 9.6, "centre_eV": -2.28, "lower_mark_eV": -4.0, "upper_mark_eV": -0.7}, "As 4s": {"electrons_per_atom": 1.5, "centre_eV": -13.14, "lower_mark_eV": -16.0, "upper_mark_eV": -7.6}, "As 4p": {"electrons_per_atom": 2.7, "centre_eV": null, "lower_mark_eV": null, "upper_mark_eV": -2.7}, "S 3p": {"electrons_per_atom": 4.6, "centre_eV": -3.36, "lower_mark_eV": -6.2, "upper_mark_eV": -0.5}}, "states_at_the_fermi_level_per_eV_per_atom": 0.81, "mean_states_per_eV_per_atom_in_ranges_from_the_fermi_level": {"−1.5 to 0 eV": 0.87, "−0.3 to 0 eV": 0.99, "0 to 0.3 eV": 0.46, "0 to 1.5 eV": 0.096}, "shares_at_the_fermi_level_percent": {"S 3p": 60, "Cu 3d": 36, "As 4p": 1, "the rest": 3}, "states_at_the_fermi_level_per_eV_per_atom_of_its_element": {"Cu 3d": 1.02, "As 4s": 0.01, "As 4p": 0.046, "S 3p": 0.84}}, "ground_state": {"method": "r²SCAN", "program": "our DFT code", "energy_above_hull_meV_per_atom": 73, "magnetic_order": "ferromagnetic", "kind_of_order_is_decided_in_this_method": false}, "notes_on_the_results": {"notes": ["Part of As 4p lies far down, among the s bands, which pull its lower mark down to −13.6 eV, and can pull its centre too, which comes out at −7.12 eV, so neither is given as a value.", "Within 1.5 eV of the Fermi level the density of states, per eV and atom and averaged over about 0.1 eV, is highest (1.03) at −0.15 eV. Unaveraged, it is under 0.002, as in a gap or a very light band, from about +0.43 to +1.43 eV.", "The remaining notes are on the crystal's structure and ground state.", "The magnetic order is undecided, since the lowest states are too close to rank with confidence. DFT often gives a metal weak moments that the real one lacks, so this one's may not be real."]}, "run_times": {"this_property": ["Our DFT code, r²SCAN single point with density of states (7 atoms, 8×8×8 k-mesh, 14×14×14 k-mesh for the density of states, spin-polarised): 50 s on 16 vCPUs (AMD EPYC)."]}}